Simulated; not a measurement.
{"formula": "Sn0.762Cr0.238Se2", "space_group": "P-3m1", "property": "random alloy", "of": {"alloy": "Sn1-xCrxSe2", "x": 0.238}, "method": {"name": "r²SCAN+rVV10 on a special quasirandom cell of 63 atoms, at 0 K and without the entropy of mixing", "program": "The DFT code, and icet 4.0 for the arrangement", "known_error": "We have no test on such alloys, and in our tests on eight alloys of two metals, the mixing energy missed the measured or fitted one by 17 meV per atom on average, and by 48 in Cu–Au."}, "notes": ["In our tests on metals, r²SCAN made strong magnets' moments 14% too large on average, and gave moments to many that have no magnetic order, which can also shift a mixing energy.", "Without a U, r²SCAN's gap in a compound with moments on an open d shell can be several times too narrow, or missing.", "The distances are means over each shared site's 6 nearest atoms."], "values": {"mixing_energy_meV_per_atom": 24.5, "interaction_parameter_eV_per_shared_site": 0.405, "formation_energy_eV_per_atom": -0.469, "net_spin_moment_μB_per_atom": 0.21, "mean_sizes_of_spin_moments_in_atomic_spheres_μB": {"Cr": 2.83, "Se": 0.06}, "density_g_per_cm3": 5.91, "volume_Å3_per_atom": 24.44, "volume_above_vegards_law_percent": -1.4, "mean_nearest_neighbour_distances_Å": {"Sn–Se": 2.71, "Cr–Se": 2.55}}, "structure": {"cell": {"a": 3.816, "c": 5.815}, "sites": [[{"Sn": 0.762, "Cr": 0.238}, "1a", 0, 0, 0], ["Se", "2d", "1/3", "2/3", 0.2588]], "relaxed_in": "r²SCAN+rVV10", "starting_structure": "one between the relaxed SnSe2 and CrSe2, both begun in the structure of SnSe2, which is a measured one from the Crystallography Open Database"}, "ground_state": {"method": "r²SCAN+rVV10", "program": "dft", "energy_above_hull_meV_per_atom": 35}, "notes_on_the_results": {"notes": ["The cell has no gap in r²SCAN+rVV10, so HSE06 wasn't run.", "By a learned potential, CrSe2 would distort in this structure and gain 10 meV per atom. Its energy and volume leave that out, while the alloy's cell was free to distort, so the mixing energy may be too low, and the departure from Vegard's law may be the distortion's.", "Among measured and predicted phases the hull is of SnSe2 (P-3m1), Cr2Se3 (R-3) and Se, and lies 11 meV per atom below the end members in this structure, from which the mixing energy is taken.", "The mixing energy takes the end members on the cell's own k-points, and would be 24.5 meV per atom with them on their usual meshes. In our tests on small cells of metals, the k-points left errors of up to 4 meV per atom in the mixing energy.", "The cell's spins were started in the ferromagnetic order that was found for CrSe2. No other start was tried, so a lower state may exist, and a real alloy's spins may be disordered. The mixing energy is taken from each end member's own lowest state, which for SnSe2 has no moments.", "The structure is the supercell's average, in SnSe2's symmetry, and the atoms lie up to 0.19 Å from its sites. A learned potential took the relaxation's first steps, and DFT finished it.", "The formation energy is relative to grey Sn, antiferromagnetic bcc Cr and trigonal Se."]}, "run_times": {"this_property": ["r²SCAN+rVV10 single point, 2 runs (3 atoms): 3 s (196 k-points) and 4 s (144 k-points, spin-polarised) on 4 vCPUs.", "r²SCAN+rVV10 relaxation, 2 runs (3 atoms): 6 s (144 k-points, 6 steps) and 9 s (576 k-points, 4 steps) on 4 vCPUs.", "r²SCAN+rVV10 single point with band energies, 3 runs (3 atoms, 320 k-points): from 4 s (bands at 36 k-points) to 5 s (bands at 62 k-points) on 4 vCPUs, summing to 14 s.", "r²SCAN+rVV10+SOC single point with band energies (3 atoms, 196 k-points, bands at 13 k-points): 6 s on 4 vCPUs (Intel Xeon 6975P-C).", "The learned potential PET-OMat, first guess at the structure, which DFT may not use (3 atoms): 9 s on 4 vCPUs (AMD EPYC).", "r²SCAN+rVV10 single point, 12 runs: from 5 s (3 atoms, 600 k-points, light settings) to 55 s (3 atoms, 1,680 k-points, spin-polarised) on 4 vCPUs (Intel Xeon), summing to 2.8 min.", "r²SCAN+rVV10 single point, 9 runs (spin-polarised): from 8 s (6 atoms, 300 k-points, light settings) to 14 min (63 atoms, 80 k-points) on 16 vCPUs (Intel Xeon), summing to 15 min.", "r²SCAN+rVV10 relaxation, 7 runs (spin-polarised): from 13 s (3 atoms, 847 k-points, 7 steps) to 12 min (63 atoms, 36 k-points, 4 steps) on 16 vCPUs (Intel Xeon), summing to 15 min.", "r²SCAN+rVV10 relaxation, 2 runs (3 atoms, spin-polarised): 10 s (288 k-points, 3 steps) and 13 s (240 k-points, 6 steps) on 4 vCPUs (Intel Xeon).", "r²SCAN+rVV10 single point with band energies (3 atoms, 3,600 k-points, bands at 348 k-points, spin-polarised): 16 s on 16 vCPUs (Intel Xeon).", "The learned potential PET-OMat, relaxations of the shaken end members, with the choice of their supercell (63 atoms): 1.9 min on 4 vCPUs (AMD EPYC).", "icet and the learned potential PET-OMat, search for a special quasirandom structure, and its relaxation to start DFT from (63 atoms): 47 s on 4 vCPUs (AMD EPYC).", "r²SCAN+rVV10 relaxation, unconverged (63 atoms, 36 k-points, spin-polarised, 6 steps): 17 min on 16 vCPUs (Intel Xeon).", "Together these used 13 vCPU-hours.", "Of these, the runs added for a random alloy's supercell (methods run: r²SCAN+rVV10, a learned potential) used 13 vCPU-hours.", "A calculation may also rest on runs that weren't added for it.", "Its runs, timed or not, include those on its pure end members."]}}